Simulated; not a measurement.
{"formula": "NaInCr4S8", "space_group": "F-43m", "property": "magnetic ground state among collinear orders", "method": {"name": "r²SCAN", "program": "dft", "known_error": "On insulators without a U in our tests, it told rightly whether a magnet has a net moment or is an antiferromagnet in 124 of 135, missed measured ordered moments by 0.4 μB on average, and gave an order to 9 of 22 that really have none. Its competing phases and elements may have used any of our builds. Put on one zero, their energies agreed within 0.13 meV per atom in nine of ten, but about one magnetic run in fifty ended in another state."}, "notes": ["The moments are spins alone, and a site's is that within a sphere whose radius is about 0.4 of its atom's shortest bond.", "A label such as S1 counts that element's sites, in the structure's order."], "caution": "Some of these results are doubtful; see the notes after them.", "structure": {"cell": {"a": 10.338}, "sites": [["Na", "4a", 0, 0, 0], ["In", "4c", 0.25, 0.25, 0.25], ["Cr", "16e", 0.6296, 0.6296, 0.6296], ["S", "16e", 0.3889, 0.3889, 0.3889], ["S", "16e", 0.8579, 0.8579, 0.8579]], "relaxed_in": "r²SCAN", "starting_structure": "a calculated one, made by putting other elements into a structure from the Materials Project or the Crystallography Open Database and relaxing it with the learned potential PET-OMat"}, "values": {"magnetic_order": "ferromagnetic", "kind_of_order_is_decided_in_this_method": true, "net_moment_μB_per_formula_unit": 12.0, "magnetisation_T": 0.51, "site_moments_μB": {"Cr": 2.79, "S1": -0.05, "S2": -0.1}, "list_of_orders": [{"order": "parallel spins", "energy_meV_per_magnetic_atom": 0}, {"order": "spins opposed in none of the Cr–Cr pairs at 3.52 Å, half at 3.79 Å and half at 6.33 Å", "energy_meV_per_magnetic_atom": 4.3}, {"order": "spins opposed in none of the Cr–Cr pairs at 3.52 Å, 2/3 at 3.79 Å and 2/3 at 6.33 Å", "energy_meV_per_magnetic_atom": 6.7}, {"order": "spins opposed in 2/3 of the Cr–Cr pairs at 3.52 Å, none at 3.79 Å and 2/3 at 6.33 Å", "energy_meV_per_magnetic_atom": 39}]}, "ground_state": {"method": "r²SCAN", "program": "dft", "energy_above_hull_meV_per_atom": 8}, "notes_on_the_results": {"notes": ["By their coarse meshes of k-points, the list's energies can be several meV off.", "This is the lowest state found from seven collinear starts. The list's distances and energies, per Cr, are from rougher runs with fewer k-points, on the structure relaxed from parallel spins. With the full k-points, and relaxed only where that promised a gain, the best other state lies 4.8 meV per Cr higher. The gap depends on the magnetic order: on the k-points of the final runs in r²SCAN, an order with opposed spins at +4.8 meV per Cr has a gap about 0.6 eV wider than the given order's. The list leaves out further states, from +52 up.", "Without a U, the gap in r²SCAN of a compound with moments on an open d shell can be several times too narrow."]}}